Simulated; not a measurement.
{"formula": "V3S", "space_group": "P4_2/nbc", "property": "core-level shift in X-ray photoemission", "of": {"line": "S 2p", "reference": "2H-TaS₂, in space group 194"}, "method": {"name": "r²SCAN without spin–orbit coupling, with a core electron lifted to the Fermi level on one atom in a supercell of 64 atoms, and the valence electrons relaxed (ΔSCF). Our own script subtracts the reference crystal's result", "program": "VASP 6.6.1", "known_error": "In our tests on 43 lines of metals it missed the measured shifts by 0.3 eV on average, and Pd's and Pt's in intermetallics were about 0.6 too high."}, "notes": ["A positive shift is a higher binding energy than the reference's. The initial-state part is from the level's depth in the ground state, and the screening part is positive where the hole is screened less well than in the reference. Satellites, vibrations and surfaces are left out.", "The level's depth is from the crystal's own cell, and the screening part from two runs of the supercell with the same settings, with the hole and without. There the hole's atom is a species of its own, and the others may have softer PAW files.", "The reference was calculated at its measured structure."], "structure": {"origin_choice": 2, "cell": {"a": 9.277, "c": 4.624}, "sites": [["V", "8h", 0.6026, 0.25, 0], ["V", "8j", 0.0471, 0.0471, 0.25], ["V", "8j", 0.6603, 0.6603, 0.25], ["S", "8i", 0.541, 0.25, 0.5]], "relaxed_in": "r²SCAN", "starting_structure": "a calculated one from the Materials Project"}, "values": {"binding_energy_from_the_fermi_level_eV": 164.04, "binding_energy_shift_eV": 3.23, "initial_state_part_eV": 3.0, "screening_part_eV": 0.23, "counted_from": "the Fermi level", "reference_counted_from": "the Fermi level"}, "ground_state": {"method": "r²SCAN", "program": "our DFT code", "energy_above_hull_meV_per_atom": 32, "magnetic_order": "none"}, "run_times": {"this_property": ["VASP, r²SCAN ground state with its core levels, 2 runs: 26 s (6 atoms, 900 k-points) and 21 min (32 atoms, 216 k-points) on 16 vCPUs.", "VASP, r²SCAN ΔSCF core-level binding energy from a ground state and a core-hole run, 2 runs: 13 min (54 atoms, 48 k-points) and 22 min (64 atoms, 36 k-points) on 16 vCPUs.", "Together these used 15 vCPU-hours.", "Its runs, timed or not, include those on its reference."]}}